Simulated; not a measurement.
{"molecule": "Sc(NEtMe)2(OH)", "what": "The cross section and rate for the ionisation of bis(ethylmethylamido)(hydroxo)scandium by electrons, with its polarisability, in the gas", "formula": "C6H17N2OSc", "ligands": {"NEtMe": "ethylmethylamido", "OH": "hydroxo"}, "about": "Each species is calculated as one molecule in vacuum, in its lowest form found. Molecules are chosen to fill series, and some have never been made.", "series": ["The ions of M(NEtMe)2(OH), in the gas", "The ions of Sc(OH)X2, in the gas", "The ions of Sc(NEtMe)2X, in the gas"], "method": {"structure": "The lowest form found of the neutral, a singlet, from starts that the learned potential OrbMol-v2 proposed. It was relaxed in ωB97X-D3(BJ), in PySCF.", "cross_section": "The binary-encounter-Bethe (BEB) model of Kim and Rudd (Phys. Rev. A 50, 3954), a formula with no fitted constant, on the binding and kinetic energies of Hartree–Fock orbitals from PySCF 2.15.1. Those are in def2-TZVP. The level with the largest share (75%) of the orbital that ωB97X-D3(BJ)'s ion lacks is moved to ωB97M-V's vertical ionisation energy, as is any that lies above that, and the others keep Hartree–Fock's energies, which are often too deep. The rates depend strongly on those levels, so they're rougher than the peak. It's the total over all the ions that a collision gives, but leaves out excitation followed by autoionisation. Orbitals of like energies are listed together. Atoms beyond Ne have that basis uncontracted, and SBKJC core potentials, after Huo and Kim (Chem. Phys. Lett. 319, 576). Ionisation from those cores is left out.", "on_G₀W₀'s_levels": "The same sum, on ωB97X-D3(BJ)'s orbitals in that basis, with their binding energies from PySCF's G₀W₀ (density-fitted, by analytic continuation), and with no level moved. Each estimates a band of the photoelectron spectrum, without spin–orbit coupling, though beyond about 20 eV a real band often breaks up into satellites. Levels that DFT puts deeper than 40 eV only keep DFT's energies, and are marked so. A level's make-up is Löwdin's, in the free atoms' orbitals.", "dipole_and_polarisability": "ωB97M-V without its VV10 term, in PySCF, with all electrons in x2c-TZVPPall and diffuse functions. The polarisability is the electronic part alone, from the dipole in small static fields."}, "checks_against_measurements": ["On 1 measured peak cross section of a transition metal's compound, BEB on Hartree–Fock's levels is off by 0.30 Å² (2.0%), but that is too few to judge. BEB on G₀W₀'s levels is off by 9.7%.", "The rates, and the cross sections away from the peak, aren't checked.", "On 23 measured first photoelectron bands of transition metals' compounds (mostly closed shells), G₀W₀ is off by a mean of 0.25 eV (2.6%) and at most 0.7 eV, which passes the limit of 5% that was set beforehand. Their deeper levels aren't checked.", "On 16 measured polarisabilities (of hydrides, halides, three metallocenes and OsO4), ωB97M-V is off by a mean of 0.31 Å³ (3.6%), which passes the limit of 6% that was set beforehand, as do its trends. It had no case like this one, so this counts as unchecked."], "vertical_ionisation_energy_eV": {"ωB97M-V": 7.6, "PBE0-D3(BJ)": 7.2, "r²SCAN-D4": 6.97, "B2GP-PLYP-D3(BJ)": 7.6}, "Hartree–Fock_orbitals_[binding_eV,kinetic_eV,electrons]": [[8.7, 40.0, 2, "moved to the ionisation energy"], [8.9, 40.0, 2], [11.4, 45.0, 2], [11.8, 42.6, 2], [12.7, 46.6, 2], [12.7, 55.5, 2], [12.9, 40.3, 2], [13.1, 37.9, 2], [13.3, 29.7, 2], [13.6, 31.4, 2], [14.3, 29.8, 4], [14.6, 32.3, 2], [15.2, 26.3, 2], [15.5, 29.6, 2], [16.0, 30.8, 2], [16.5, 29.9, 4], [17.0, 24.7, 2], [17.1, 32.2, 2], [17.5, 48.0, 2], [21.2, 37.5, 4], [23.9, 37.5, 4], [27.0, 37.0, 4], [31.5, 46.0, 4], [34.0, 74.3, 2], [43.6, 56.4, 6], [71.2, 32.5, 2], [305.6, 436.0, 12], [421.8, 601.9, 4], [558.0, 794.4, 2]], "BEB_cross_section_Å²": {"8 eV": 0.085, "10 eV": 0.697, "12 eV": 1.47, "15 eV": 3.64, "20 eV": 9.09, "30 eV": 17.3, "50 eV": 24.4, "70 eV": 26.1, "100 eV": 25.6, "200 eV": 20.6, "500 eV": 12.2, "1000 eV": 7.44}, "its_peak": {"eV": 78, "Å²": 26.2}, "BEB_rate_coefficient_for_Maxwellian_electrons_m³_per_s": {"kT = 2 eV": {"value": 9.1e-16, "with_the_methods'_highest_and_lowest_ionisation_energies": [9.1e-16, 1.2e-15]}, "kT = 3 eV": {"value": 5.9e-15, "with_the_methods'_highest_and_lowest_ionisation_energies": [5.9e-15, 6.9e-15]}, "kT = 5 eV": {"value": 3.5e-14, "with_the_methods'_highest_and_lowest_ionisation_energies": [3.5e-14, 3.7e-14]}, "kT = 10 eV": {"value": 1.8e-13, "with_the_methods'_highest_and_lowest_ionisation_energies": [1.8e-13, 1.8e-13]}}, "on_G₀W₀'s_levels": {"G₀W₀_levels_[binding_eV,kinetic_eV,electrons,make-up]": [[7.8, 41.5, 2, "71% N 2p"], [8.0, 42.5, 2, "63% N 2p"], [10.2, 50.3, 2, "38% N 2p, 23% O 2p"], [10.6, 45.0, 2, "46% N 2p, 20% C 2p"], [11.1, 55.3, 4, "76% O 2p"], [12.2, 35.9, 4, "55% C 2p, 30% H 1s"], [12.6, 31.1, 4, "56% C 2p, 37% H 1s"], [13.4, 32.2, 4, "54% C 2p, 30% H 1s"], [13.6, 29.0, 2, "59% C 2p, 35% H 1s"], [14.3, 26.8, 2, "58% C 2p, 33% H 1s"], [14.4, 30.4, 2, "57% C 2p, 22% H 1s"], [14.8, 31.7, 2, "56% C 2p, 22% H 1s"], [15.3, 33.2, 4, "50% C 2p, 20% H 1s"], [15.6, 46.8, 2, "41% O 2p, 22% C 2p"], [15.7, 24.8, 2, "59% C 2p, 26% H 1s"], [15.9, 30.8, 2, "46% C 2p, 23% H 1s"], [18.9, 38.5, 4, "31% H 1s, 29% C 2p"], [21.2, 38.6, 4, "38% C 2s, 32% H 1s"], [23.6, 38.0, 4, "52% C 2s, 26% H 1s"], [26.7, 46.5, 4, "37% N 2s, 31% C 2s"], [29.1, 74.8, 2, "73% O 2s"], [37.8, 55.9, 6, "96% Sc 3p"], [60.8, 32.1, 2, "97% Sc 3s", "DFT's"], [279.6, 435.5, 12, "99% C 1s", "DFT's"], [390.8, 601.4, 4, "100% N 1s", "DFT's"], [521.7, 793.8, 2, "100% O 1s", "DFT's"]], "BEB_cross_section_Å²": {"8 eV": 0.0342, "10 eV": 0.822, "12 eV": 1.99, "15 eV": 5.09, "20 eV": 11.6, "30 eV": 20.8, "50 eV": 28.3, "70 eV": 29.9, "100 eV": 29.1, "200 eV": 23.2, "500 eV": 13.6, "1000 eV": 8.26}, "its_peak": {"eV": 74, "Å²": 29.9}, "BEB_rate_coefficient_for_Maxwellian_electrons_m³_per_s": {"kT = 2 eV": 1.2e-15, "kT = 3 eV": 7.7e-15, "kT = 5 eV": 4.4e-14, "kT = 10 eV": 2.2e-13}, "agreement": "Its first level, at 7.82 eV, is 3% above ωB97M-V's vertical ionisation energy. Its peak is 14% above that on Hartree–Fock's levels, and its rate at kT = 3 eV is 31% above theirs."}, "in_ωB97M-V": {"dipole_moment_D": 0.7, "mean_polarisability_Å³": 20.3}, "atoms_in_ωB97X-D3(BJ)_Å": "Sc 0.000 0.000 0.000; C -0.552 -2.216 -2.309; C -1.330 -2.610 -1.058; N -1.155 -1.641 0.004; C -1.920 -1.985 1.187; H 0.529 -2.156 -2.104; H -0.881 -1.230 -2.684; H -0.704 -2.942 -3.122; H -1.004 -3.620 -0.729; H -2.406 -2.711 -1.314; H -3.014 -1.987 1.000; H -1.655 -2.989 1.576; H -1.730 -1.266 2.003; C -1.656 1.473 3.442; C -1.765 1.628 1.923; N -0.504 1.500 1.209; C 0.382 2.637 1.398; H -1.008 2.247 3.882; H -2.646 1.556 3.920; H -1.229 0.491 3.702; H -2.468 0.867 1.537; H -2.231 2.608 1.691; H 1.282 2.525 0.771; H -0.108 3.590 1.112; H 0.726 2.750 2.444; O 1.580 0.247 -1.014; H 2.309 0.176 -1.627", "run_times": ["ωB97X-D3(BJ) relaxations of a neutral species, with its vibrations, and its single points in four functionals and with spin–orbit coupling, and its ions at that structure, its Hartree–Fock orbitals and its dipole in small fields, in PySCF (27 atoms): 1,366 s on 16 vCPUs (Intel Xeon).", "ωB97X-D3(BJ) single points of a neutral and its cation, with the neutral's Hartree–Fock orbitals and G0W0 levels, in PySCF (27 atoms): 309 s on 16 vCPUs (AMD EPYC)."]}